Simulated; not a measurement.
{"formula": "Sr2Ir4GaSi3", "space_group": "P-4m2", "property": "relaxed structure and formation energy", "method": {"name": "r²SCAN", "program": "our DFT code", "known_error": "On alloys and other crystals with few anions or none in our tests, it missed measured formation enthalpies by 0.05 eV per atom and volumes by 1.5% on average. Its competing phases and elements may have used any of our builds. Put on one zero, their energies agreed within 0.13 meV per atom in nine of ten, but about one magnetic run in fifty ended in another state."}, "notes": ["A learned potential took the relaxation's first steps, and DFT finished it. No distortion of lower symmetry was looked for, except any that an order of spins or orbitals brings, so the crystal may be unstable against one.", "In our tests the cohesive energies of 22 transition metals missed by 0.4 eV per atom on average, and a compound carries its elements' errors in proportion.", "The states at the Fermi level are averaged over about 0.1 eV.", "A label such as Ir1 counts that element's sites, in the structure's order.", "The formation energy is relative to fcc Sr (ferromagnetic in r²SCAN, unlike the real metal; the moments lower that metal by about 8 meV per Sr atom), fcc Ir, α-Ga and diamond Si.", "Our list of phases has no other structure of this formula, so none was compared."], "values": {"formation_energy_eV_per_atom": -0.847, "energy_above_hull_meV_per_atom": 53, "cohesive_energy_eV_per_atom": 5.74, "band_gap_eV": 0.0, "states_at_fermi_level_per_eV_per_atom": 0.38, "unenhanced_sommerfeld_coefficient_mJ_per_K2_per_mol_of_atoms": 0.89, "density_g_per_cm3": 10.23, "volume_Å3_per_atom": 17.82, "magnetic_order": "none", "formation_energy_with_spin_orbit_eV_per_atom": -0.827, "band_gap_with_spin_orbit_eV": 0.0, "states_at_fermi_level_with_spin_orbit_per_eV_per_atom": 0.39, "dimensions_of_bonding": 3, "is_polar": false, "nearest_neighbours_Å": {"Ir–Si": 2.43, "Ir–Ga": 2.49, "Sr–Ir": 3.2}, "neighbours": {"Sr": "8 Ir (4 at 3.20 and 4 at 3.29 Å), 6 Si (4 at 3.24 and 2 at 3.28 Å) and 2 Ga at 3.28 Å [1 more Si at 3.77 Å]", "Ir1 and Ir2": "4 Si at 2.43 Å, 4 Ir at 2.97 Å and 4 Sr at 3.29 Å", "Ir3": "2 Ga at 2.49 Å, 3 Si at 2.49 Å and 4 Sr at 3.20 Å", "Ga": "4 Ir at 2.49 Å, 4 Si at 2.97 Å and 4 Sr at 3.28 Å", "Si1": "4 Ir at 2.49 Å, 4 Ga at 2.97 Å and 4 Sr at 3.28 Å [distorted cuboctahedron]", "Si2": "5 Ir (4 at 2.43 and 1 at 2.49 Å) and 4 Sr at 3.24 Å [1 more Sr at 3.77 Å]"}, "shortest_distances_of_other_pairs_Å": {"Si–Si": 3.86}, "lowest_mixture_of_other_formulas": [{"formula": "SrIr2Si2", "space_group": "P2_1/c", "share_of_atoms": 0.667, "formation_energy_eV_per_atom": -0.967, "structure_is_by_analogy": true}, {"formula": "Sr2Ir4Ga3Si", "space_group": "C2", "share_of_atoms": 0.333, "formation_energy_eV_per_atom": -0.767, "structure_is_from": "our own calculations"}], "energy_above_that_mixture_meV_per_atom": 53}, "structure": {"cell": {"a": 4.196, "c": 10.122}, "sites": [["Sr", "2g", 0, 0.5, 0.2504], ["Ir", "1a", 0, 0, 0], ["Ir", "1b", 0.5, 0.5, 0], ["Ir", "2g", 0, 0.5, 0.6319], ["Ga", "1c", 0.5, 0.5, 0.5], ["Si", "1d", 0, 0, 0.5], ["Si", "2g", 0, 0.5, 0.8783]], "relaxed_in": "r²SCAN", "before_relaxation": {"source": "a calculated one from the Alexandria database", "space_group": "P-4m2", "cell": {"a": 4.23, "c": 10.174}, "sites": [["Sr", "2g", 0, 0.5, 0.2502], ["Ir", "1a", 0, 0, 0], ["Ir", "1b", 0.5, 0.5, 0], ["Ir", "2g", 0, 0.5, 0.6328], ["Ga", "1c", 0.5, 0.5, 0.5], ["Si", "1d", 0, 0, 0.5], ["Si", "2g", 0, 0.5, 0.8775]]}}, "notes_on_the_results": {"notes": ["The values with spin–orbit coupling rest on a further run, with no atom moved. All the others leave it out. In our tests on six compounds, our DFT code and VASP differed by 0.01 eV per atom on average in the coupling's effect on the formation energy. The coupling's change in the states at the Fermi level is only rough, above all near a band's edge, since its tetrahedra aren't corrected for the bands' curvature.", "The hull is built from a list of measured and predicted phases of these elements, in the same method. Most of those were relaxed by a learned potential and then loosely by DFT, which in a few left the potential's cell as it was. Where a further search of such a phase's structure and magnetic order ended lower and lowers the hull, that result counts.", "No lower state came from starting with parallel or opposed spins."]}, "run_times": {"relaxation_and_ground_state": ["The learned potential PET-MAD, first guess at the structure, which DFT may not use (10 atoms): 11 s on 4 vCPUs (AMD EPYC).", "Our DFT code, r²SCAN single point, 8 runs (10 atoms): from 12 s (196 k-points, light settings) to 29 s (196 k-points, spin-polarised, light settings) on 4 vCPUs (AMD EPYC), summing to 2.4 min.", "Our DFT code, r²SCAN single point, 4 runs (20 atoms, spin-polarised, light settings): from 11 s (98 k-points) to 26 s (108 k-points) on 16 vCPUs (AMD EPYC), summing to 75 s.", "Our DFT code, r²SCAN relaxation (10 atoms, 256 k-points, 5 steps): 10 s on 16 vCPUs (AMD EPYC).", "Our DFT code, r²SCAN single point with band energies (10 atoms, 256 k-points, bands at 126 k-points): 10 s on 16 vCPUs (AMD EPYC).", "Our DFT code, r²SCAN single point with density of states (10 atoms, 147 k-points, 1,176-point k-mesh for the density of states): 23 s on 4 vCPUs (AMD EPYC).", "Our DFT code, r²SCAN+SOC single point with density of states (10 atoms, 147 k-points, 1,176-point k-mesh for the density of states): 34 s on 16 vCPUs (AMD EPYC).", "Together these used 46 vCPU-minutes."]}}